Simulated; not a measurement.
{"formula": "Dy2O2Te", "space_group": "I4/mmm", "property": "dielectric response", "method": {"name": "r²SCAN perturbation theory, at 0 K", "program": "our DFT code", "known_error": "In our tests against measurements, in r²SCAN, electronic permittivities of main-group and closed-shell compounds were typically 4% too high (65 crystals), and static ones from 20 to 40 were 16% off (20, mostly measured at room temperature); in oxides with 4f in the core, three electronic ones were within 7% and four static ones under 30 were 1 to 22% off."}, "notes": ["In our tests on crystals that have gaps under 1.5 eV and no Pb or Bi, the electronic permittivity was up to 40% off.", "The indices and the reflectance, at normal incidence, hold well below the gap and above the vibrations, and the polarisability is by Clausius and Mossotti's relation. A single permittivity is a mean over directions, and the single index and the reflectance follow from the mean electronic permittivity. The principal indices are listed lowest first, and the birefringence is their spread.", "Tensors have x along a and y in the plane of a and b, and a Born tensor is that of the atom at its site's listed position, with a row for each direction of the field.", "The listed frequencies are harmonic, at Γ and transverse, with each degenerate set given once. Stability away from Γ wasn't calculated.", "The values leave out spin–orbit coupling.", "The remaining notes are on the crystal's structure and ground state.", "A real form can lie above another if it is made at high pressure or temperature. DFT can also misrank two forms, as r²SCAN puts rutile above anatase, and hcp Co above bcc.", "Dy is calculated as trivalent, with its 4f electrons held in the core, so their moment and levels are left out. Its PAW file is pslibrary's, regenerated with an added f projector that was set by agreement with VASP.", "The gap in r²SCAN is typically 20 to 30% too narrow, by our tests.", "The ground state's values with spin–orbit coupling are our DFT code's without it, plus the changes that VASP finds in r²SCAN, since our DFT code can't add it with our PAW files that hold 4f electrons in the core."], "caution": "Some of these results are doubtful; see the notes after them.", "structure": {"cell": {"a": 3.911, "c": 12.439}, "sites": [["Dy", "4e", 0, 0, 0.3372], ["O", "4d", 0, 0.5, 0.25], ["Te", "2a", 0, 0, 0]], "relaxed_in": "r²SCAN", "starting_structure": "a measured one from the Crystallography Open Database"}, "values": {"static_permittivity": 22.2, "electronic_permittivity": 6.35, "ionic_permittivity": 15.8, "refractive_index": 2.52, "principal_refractive_indices": [2.315, 2.617, 2.617], "birefringence": 0.301, "reflectance_below_the_gap": 0.186, "electronic_polarisability_Å3_per_formula_unit": 14.6, "static_permittivity_tensor": [[26.6, 0, 0], [0, 26.6, 0], [0, 0, 13.3]], "electronic_permittivity_tensor": [[6.85, 0, 0], [0, 6.85, 0], [0, 0, 5.36]], "born_charges_e": [{"site": "Dy", "mean": 4.19, "tensor": [[4.39, 0, 0], [0, 4.39, 0], [0, 0, 3.77]]}, {"site": "O", "mean": -2.95, "tensor": [[-2.99, 0, 0], [0, -2.99, 0], [0, 0, -2.86]]}, {"site": "Te", "mean": -2.48, "tensor": [[-2.81, 0, 0], [0, -2.81, 0], [0, 0, -1.82]]}], "infrared_active_frequencies_cm-1": [63, 106, 371, 448], "permittivity_that_each_adds": [9.9, 1.69, 3.26, 0.96], "other_optical_frequencies_cm-1": [122, 188, 373, 527], "highest_polar_longitudinal_frequency_cm-1": 559}, "ground_state": {"method": "r²SCAN", "program": "our DFT code", "energy_above_hull_meV_per_atom": 8, "magnetic_order_without_4f_moments": "none"}, "notes_on_the_results": {"notes": ["The k-mesh may be coarse for the vibrations. It wasn't refined further, since a small error in their forces would change the static permittivity by under 4%.", "Of the 15.8 that the ions add to the mean permittivity, 9.90 comes from the vibration at 63 cm⁻¹ (kinetic energy 74% Te and 25% Dy), 3.26 from that at 371 cm⁻¹ (92% O) and 1.69 from that at 106 cm⁻¹ (72% Te and 28% Dy). The polar vibrations' mean frequency, weighted by what each adds and taken over inverse squares, is 77 cm⁻¹.", "The lowest optical vibration's kinetic energy is 74% Te and 25% Dy, and the highest one's 100% O.", "The structure's symmetry forbids piezoelectricity.", "The remaining notes are on the crystal's structure and ground state.", "The crystal lies 8 meV per atom above another structure of this formula, one from our own calculations in space group Pnma."]}, "run_times": {"this_property": ["Our DFT code, r²SCAN DFPT Γ-point phonons, permittivity and Born charges with their ground state (5 atoms, 147 k-points, 256-point k-mesh for the field's response in a reduced basis, 1,440-point k-mesh for the sum of the electric susceptibility): 3.3 min on 4 vCPUs (AMD EPYC)."]}}